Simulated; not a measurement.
{"formula": "Ti2CoCu", "space_group": "P4/mmm", "property": "optical response and colour of a metal", "method": {"name": "r²SCAN", "program": "dft", "known_error": "In our tests on 21 metals, its reflectance near 633 nm missed the measured one by 4 percentage points in the median, but by 19 to 28 in copper, TiN and AuAl₂, and in an earlier test by 38 in VN."}, "notes": ["The spectrum is that of independent particles, without local fields or spin–orbit coupling. The free electrons' damping isn't calculated, but taken as 0.1 eV. The transitions between bands are smeared by 0.1 eV, and their lifetimes, which would smooth peaks and dips, are left out.", "A reflectance is a flat surface's at normal incidence, and the colour is that of its mirror reflection in daylight. They and ε are means over polarisations. The film is free-standing and has that mean ε, and the sunlight is AM1.5G. The sphere is far smaller than the wavelength, and a value for a range is a mean over photon energy. The dip is the lowest clear local minimum from 390 to 750 nm, and its place is only rough.", "r²SCAN puts the filled d bands of Cu too high, so any transitions from them begin too low, in a true metal by some tenths of an eV. These are the figures of the magnetic order that is given, and can change much with that order. The plasma energy and colour can be far off if the moments are false.", "The lowest plasmon is taken as the first energy at which ε₁ rises through zero with an ε₂ under 2, or under 5 if that zero is sharp. The strongest peak of energy loss can lie far higher.", "The remaining notes are on the crystal's structure and ground state.", "r²SCAN puts the magnetic metals Cr, Fe and Co too low in energy beside many of their compounds, so one that has been made can seem unstable, most of all where that element is among its competing phases.", "r²SCAN can give a metal moments that are too large, or that the real one lacks, and can choose the wrong order."], "values": {"unscreened_plasma_energy_of_free_electrons_eV": 4.07, "least_unscreened_plasma_energy_over_polarisations_eV": 3.9, "polarisation_of_plasmon_and_onset": "along c", "lowest_plasmon_eV": 7.67, "interband_onset_eV": null, "reflectance_percent": {"450 nm": 50, "550 nm": 46, "633 nm": 45, "650 nm": 45}, "permittivity_at_633_nm": {"ε1": 5.4, "ε2": 15}, "dip_in_reflectance": {"wavelength_nm": 610, "reflectance_percent": 44}, "interband_ε2": {"0.5 eV": 55, "0.75 eV": 45, "1 eV": 23, "1.25 eV": 15, "1.5 eV": 16, "2 eV": 15, "3 eV": 18, "5 eV": 8.8}, "colour_CIELAB": {"L*": 73, "a*": -1, "b*": -4, "C*": 4}, "sunlight_absorbed_by_an_opaque_piece_percent": 46, "daylight_through_a_10_nm_film_percent": 26, "width_of_hyperbolic_range_eV": 0.0, "absorption_of_a_small_sphere_in_water_um2_per_um3": {"400 to 700 nm": 12, "700 to 1350 nm": 7.3}, "mean_interband_ε2_from_800_to_2500_nm": 29}, "structure": {"cell": {"a": 4.293, "c": 3.018}, "sites": [["Ti", "2e", 0, 0.5, 0.5], ["Co", "1a", 0, 0, 0], ["Cu", "1c", 0.5, 0.5, 0]], "relaxed_in": "r²SCAN", "starting_structure": "a calculated one from the Alexandria database"}, "ground_state": {"method": "r²SCAN", "program": "dft", "energy_above_hull_meV_per_atom": 56, "magnetic_order": "ferrimagnetic"}, "notes_on_the_results": {"notes": ["The free electrons' plasma energy is 4.07 eV (3.9 across c and 4.4 along c). The plasmon is given for light polarised along c, where the crystal conducts best. That polarisation's ε₁ first rises through zero at 1.28 eV, but with an ε₂ of 14 that is too damped to count as a plasmon. The lowest zero that is sharp, or has little loss, is the plasmon at 7.67 eV. By axis, the lowest plasmons are: 7.72 eV (a zero at 1.38 eV is too damped) across c and 7.67 eV (a zero at 1.28 eV is too damped) along c.", "Up to 8 eV, the mean ε₂ of the transitions between bands has a local peak of 19 at 2.8 eV. For light polarised along c, the ε₂ of the transitions between bands is already over 1 at 0.3 eV, the lowest energy that is looked at, so no onset is given. A clear window, in which it stays under 1 just above the plasmon, is looked for only where the plasmon lies under 5 eV.", "At 633 nm, depending on the polarisation, it reflects 44% across c and 46% along c, a contrast of 2 points.", "The absorption of a small sphere of it in water has no strong, clear peak between 0.5 and 5 eV, but rises to 57 μm² per μm³ by 5 eV. The sphere's plasmon needs ε₁ near −3.5 and a small ε₂.", "From 3.54 eV to 3.67 eV, ε₁ is negative for one polarisation and positive for another, and that is the widest of several such stretches. But to count as hyperbolic it has to be larger in size than ε₂ in both, and no such range is 0.05 eV wide. Within that stretch it comes nearest at 3.60 eV, where ε is −0.50 + 16i across c and 0.21 + 15i along c."]}, "run_times": {"this_property": ["r²SCAN single point with independent-particle optics (4 atoms, 3,630 k-points, 1,815-point k-mesh for the optics, 64 bands, k·p interpolation between the k-points, spin-polarised): 3.5 min on 4 vCPUs (Intel Xeon)."]}}